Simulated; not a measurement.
{"formula": "Zn4Te3Se", "space_group": "P-43m", "property": "point defect", "of": {"defect": "Te on Zn's site"}, "method": {"name": "HSE06 supercell at one k-point, with the atoms held where r²SCAN+rVV10 left them after a search in PBEsol, and corrected for its size", "program": "VASP 6.6.1, with our DFT code for the band gap and the permittivities, and pydefect 0.10.1 for the correction", "known_error": "This sort of defect wasn't checked systematically, but donors' levels deeper than 0.1 eV were 0.3 eV from measured ones on average, and anion vacancies' 0.5 eV."}, "notes": ["Charges from +4 to −2 were calculated, in a supercell of 48 atoms whose images lie 10.3 Å apart. There, at one mean-value k-point, away from Γ, VASP relaxed 27 defect structures with PBEsol, and then, with r²SCAN+rVV10, the best at each charge that the defect held. A relaxation stops, often at its first step in the second functional, once it is predicted to gain under 4 meV more in the first or 8 meV in the second, and that gain is counted. One that runs out of steps may have up to 50 meV left. The size correction (after Kumagai and Oba) uses a static permittivity of 10.2.", "Only the nearest neighbours are listed, so longer bonds may be left out.", "The remaining notes are on the crystal's structure and ground state.", "The gap in r²SCAN+rVV10 is typically 20 to 30% too narrow, by our tests.", "With spin–orbit coupling a gap in r²SCAN+rVV10 is usually too narrow, so it needn't be nearer the real one than the gap without."], "caution": "Some of these results are doubtful; see the notes after them.", "structure": {"cell": {"a": 5.974}, "sites": [["Zn", "4e", 0.2406, 0.2406, 0.2406], ["Te", "3c", 0, 0.5, 0.5], ["Se", "1a", 0, 0, 0]], "relaxed_in": "r²SCAN+rVV10", "starting_structure": "an ordered model of a disordered alloy, made by putting other elements into a structure from the Materials Project or the Crystallography Open Database and relaxing it with the learned potential PET-OMat"}, "values": {"host_band_gap_eV": 2.08, "stable_charges": [2, 1, 0, -2], "further_charges_may_be_stable": true, "transition_levels": [{"charges": "+2/+1", "above_valence_band_eV": 0.3, "below_conduction_band_eV": 1.78}, {"charges": "+1/0", "above_valence_band_eV": 0.43, "below_conduction_band_eV": 1.65}, {"charges": "0/-2", "above_valence_band_eV": 1.51, "below_conduction_band_eV": 0.58}]}, "ground_state": {"method": "r²SCAN+rVV10", "program": "our DFT code", "energy_above_hull_meV_per_atom": 18, "magnetic_order": "none"}, "notes_on_the_results": {"notes": ["VASP then ran HSE06 on five of the defect's structures and on the perfect cell, with the atoms held. Those are the states that were stable in r²SCAN or might become so, and the hybrid hasn't tested any other charge. The valence-band top is the perfect cell's highest level, moved by r²SCAN's step from its k-point to the true top, and the gap of 2.1 eV is HSE06's by our DFT code. These values leave out spin–orbit coupling, which narrows the ground state's gap by 0.24 eV.", "As the Fermi level rises through the gap, the defect's charge goes from +2 to +1, then 0, then −2. (+2/+1) lies 0.30 eV above the valence-band top and 1.78 eV below the conduction-band bottom. (+1/0) lies 0.43 eV above the valence-band top and 1.65 eV below the conduction-band bottom. (0/−2) lies 1.51 eV above the valence-band top and 0.58 eV below the conduction-band bottom. It takes more than one electron at once, but there the charge −1 lies 0.00 eV higher, so near that a negative U isn't shown.", "Counting from the valence-band top, the study from r²SCAN+rVV10's energies, in the same gap, has (+2/+1) at 0.28 eV; (+1/0) at 0.47 eV; (0/−1) at 1.33 eV; (−1/−2) at 1.48 eV.", "At a charge of +2, it has 3 Te at 2.86 Å and 1 Se at 2.95 Å, where Zn had 1 Se at 2.49 Å and 3 Te at 2.62 Å. At a charge of +1, with one unpaired electron and 54% of the atoms' spin on one Te and one Se, it has 3 Te at 2.85 to 2.90 Å and 1 Se at 3.27 Å, where Zn had 1 Se at 2.49 Å and 3 Te at 2.62 Å, and lies 0.6 Å off the site. At a charge of 0, it has 3 Te at 2.85 to 2.90 Å, where Zn had 1 Se at 2.49 Å and 3 Te at 2.62 Å, and lies 1.0 Å off the site. At a charge of −2, it has 1 Se at 2.57 Å, 2 Zn at 2.60 to 3.12 Å and 1 Te at 3.19 Å, where Zn had 1 Se at 2.49 Å and 3 Te at 2.62 Å, and lies 1.7 Å off the site, and one Se atom has moved 1.5 Å away from the defect's site.", "The charge +1 is stable by only 0.07 eV, which is within this method's error, so it may not be stable at all."]}, "run_times": {"this_property": ["Our DFT code, r²SCAN single point, 2 runs (8 atoms): 5 s (54 k-points) and 8 s (256 k-points) on 4 vCPUs (AMD EPYC 9R45).", "Our DFT code, r²SCAN single point with band energies, 3 runs (8 atoms): from 6 s (5×5×5 k-mesh, bands at 4 k-points) to 14 s (54 k-points, bands at 19 k-points) on 4 vCPUs, summing to 33 s.", "Our DFT code, HSE06 single point with band energies (8 atoms, 54 k-points, bands at 1 k-point): 15 s on 16 vCPUs (AMD EPYC).", "Our DFT code, r²SCAN DFPT Γ-point phonons, permittivity and Born charges with their ground state (8 atoms, 5×5×5 k-mesh, 5×5×5 k-mesh for the density and further k-points of its own for the field's response): 30 s on 16 vCPUs (AMD EPYC).", "pydefect, finite-size charge corrections, 30 runs: 2 to 3 s each on 4 vCPUs (Intel Xeon), summing to 62 s.", "Its runs, timed or not, include those on the perfect crystal, and the semilocal search for the defect's structures."]}}